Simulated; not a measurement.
{"material": "amorphous SiO₂/largely crystalline HfO₂ with an oxide layer of 50% P and 50% V, at 10.9×10¹⁴ cations/cm²", "family": "thinner and thicker dipole layers between amorphous silica and largely crystalline hafnia", "design": {"dopant": "P", "codopant": "V", "share": 50, "cations": 12}, "added_cations_1e14_per_cm2": {"P": 5.44, "V": 5.44}, "method": "Learned potentials made this structure. NEP89 quenched the two films, and PET-MAD relaxed them, and then, with every mass set to 25 u, melted the middle of the stack at 5000 K, held it at 3200 K for 4.5 ps, cooled it to 1400 K in 9 ps and then to 100 K, and relaxed it. r²SCAN at 500 eV (PAW, Γ point, dipole correction) then relaxed it for up to 12 steps, towards 0.12 eV/Å. Atoms tagged 0 stayed where the potentials put them, and those tagged 2 moved as one body. The undoped stacks' and crystalline oxides' values were calculated beforehand in the DFT code, with the same PAW files. A threshold shift is the vacuum step of a blank, which is the same stack with a layer of HfO₂, less this stack's. In trials with P alone, at eight cations a cell, no chain of bonds joined the silica to the hafnia in 3 of 16 cells. The shift of such a cell is that of two separate faces with the oxide between them, and not of a bonded gate stack. The blank's layer has as many cations as this one. What HSE06 adds to the blank is taken from a blank with eight. No cell was tested for whether bonds still join the silica to the hafnia.", "check_against_measurements": "At this dose the method failed its check. With La, Al and Y, mean shifts from the blank were 0.37 V off, where predicting no shift gives 0.29, though the three came out in the measured order. From the stack with no layer, which wasn't the check's zero, they were 0.20 V off. The measured values were interpolated or scaled from other doses, and the other elements and quantities are unchecked at this one. No measured shift was compared for P. No measured shift was compared for V.", "limits": "There is no silicon channel, gate metal or fixed charge, and the layer was put at the interface by hand. The potentials have no explicit long-range electrostatics. PET-MAD's energies favour large dipoles more than r²SCAN's do, so it probably exaggerates differences between layers. The slab's free faces can set its gap. The melt's height is fixed by an assumed volume for each oxide, which the added thickness mostly repeats.", "note": "This is one small glass. Its step scatters from glass to glass by 0.6 to 1.2 V, depending on the layer, so only the mean of many is a prediction. A state's shares are as the DFT code divides it among the atoms, and another division would give other shares.", "zero_of_the_shifts": "The blank only adds HfO₂ to HfO₂, which should shift nothing, yet its vacuum step lies 0.41 ± 0.05 V from that of the stack with no layer, for an unknown cause. So the zero of these shifts is unsure by about that much, and those from the blank were mostly more negative than the measured ones.", "r2SCAN": {"vacuum_step_hafnia_less_silica_eV": -0.303, "slab_gap_eV": 1.783, "highest_filled_state_shares": {"O": 0.95, "Si": 0.0, "Hf": 0.04, "P": 0.0, "V": 0.0}, "lowest_empty_state_shares": {"O": 0.28, "Si": 0.02, "Hf": 0.01, "P": 0.0, "V": 0.7}, "threshold_shift_V": -1.473, "largest_force_left_eV_per_angstrom": 0.084, "dopants": {"P": {"effective_coordination_number": 3.94, "oxygen_bond_angstrom": 1.541, "share_of_its_oxygens_on_Si": 0.08, "share_of_its_oxygens_on_Hf": 0.71}, "V": {"effective_coordination_number": 3.61, "oxygen_bond_angstrom": 1.697, "share_of_its_oxygens_on_Si": 0.27, "share_of_its_oxygens_on_Hf": 0.27}}, "Si_O_Si_bridges": 44, "oxygens_on_one_Si": 8, "O_O_bonds": 0}, "structure_from_the_learned_potentials": {"cell_angstrom": [10.5, 10.5, 32.0], "elements": "O Si O Si O O O O O O Si O Si O O O O Si O Si O O O Si O O Si O O O O Si Si Si O O Si O Si O O O O O O O Si Si Si O Si O Si Si O Si O O O O Si O Si Si O O O O O O Si O O Hf O O O O O O O Hf O O Hf O O Hf Hf Hf Hf O O O O O Hf O O O O O Hf O Hf Hf Hf O Hf O Hf Hf O O O Hf O Hf Hf O O O O Hf O O O O O O Hf O O Hf O O Hf O O Hf Hf O O O O O P O O O O P O P O O O O O O V V O O O P O V O O O V P V O O O O O O O O O O P V", "tags": "100011000101101101011011100110011111000111001110001001111000010000000100112112122211122211122211212112212121122112112112212212222112221121122211111111111111111111111111111111111111111111", "positions_angstrom": [[0.9, 3.203, 10.322], [8.499, 0.38, 6.484], [6.005, 5.307, 8.076], [9.253, 5.872, 7.018], [8.3, 1.447, 12.329], [6.76, 3.587, 10.116], [2.183, 1.842, 8.264], [8.112, 10.235, 7.927], [0.698, 2.908, 6.344], [6.664, 9.916, 12.31], [9.8, 2.844, 7.191], [7.498, 6.385, 10.309], [0.984, 1.865, 9.378], [5.594, 0.103, 7.457], [2.471, 4.74, 11.733], [7.39, 3.406, 14.747], [1.512, 9.627, 7.933], [3.27, 8.981, 13.373], [10.091, 1.973, 8.528], [8.118, 7.654, 9.454], [4.244, 4.027, 9.634], [7.318, 10.379, 5.472], [6.661, 0.726, 10.023], [3.865, 4.915, 10.93], [6.648, 7.069, 12.606], [7.854, 5.862, 6.186], [1.434, 7.113, 6.169], [0.055, 8.485, 12.937], [2.74, 8.605, 9.896], [1.994, 0.681, 5.904], [9.397, 4.352, 7.557], [10.156, 7.598, 11.64], [1.985, 0.736, 11.871], [1.621, 3.399, 11.756], [6.248, 0.136, 21.174], [0.76, 7.052, 15.628], [5.011, 2.874, 6.269], [5.503, 6.865, 5.968], [4.252, 7.87, 5.976], [6.868, 8.703, 9.164], [0.996, 7.006, 10.941], [1.229, 0.618, 10.426], [9.069, 6.907, 8.282], [4.816, 9.271, 5.26], [9.22, 8.325, 10.504], [3.699, 6.411, 10.391], [6.316, 3.665, 11.694], [2.5, 8.381, 8.325], [2.096, 2.129, 6.66], [8.59, 2.023, 6.461], [2.566, 7.407, 10.971], [5.71, 4.23, 5.688], [5.738, 3.947, 8.952], [7.743, 6.064, 11.882], [7.539, 4.518, 12.322], [6.915, 0.875, 11.642], [9.266, 6.391, 12.273], [1.685, 7.072, 7.789], [0.053, 6.23, 6.051], [9.991, 10.393, 6.178], [1.025, 9.971, 6.403], [5.05, 4.625, 11.981], [6.66, 10.376, 8.639], [6.28, 5.552, 6.475], [3.852, 8.416, 7.443], [5.303, 1.534, 5.387], [3.381, 3.003, 6.234], [5.571, 2.79, 7.813], [1.128, 8.597, 5.574], [0.823, 0.814, 13.038], [5.718, 0.02, 5.834], [2.946, 6.941, 5.484], [2.878, 5.181, 21.15], [6.33, 1.452, 22.606], [6.356, 9.28, 24.92], [2.895, 2.186, 20.797], [3.617, 2.545, 18.196], [6.354, 4.033, 24.921], [8.252, 7.915, 22.569], [8.107, 3.707, 26.732], [8.106, 8.958, 26.733], [4.604, 5.147, 25.215], [1.142, 0.842, 23.15], [4.65, 2.631, 22.589], [7.899, 4.253, 21.123], [9.855, 9.281, 24.916], [1.113, 1.264, 26.68], [8.105, 10.396, 25.206], [9.777, 6.541, 22.516], [9.788, 1.263, 22.565], [5.58, 3.09, 18.201], [9.858, 1.306, 24.725], [4.607, 1.264, 26.679], [2.852, 4.034, 24.922], [8.816, 3.267, 19.543], [9.283, 0.977, 20.464], [4.607, 10.394, 25.207], [4.444, 7.81, 22.461], [1.103, 3.704, 26.74], [9.237, 8.142, 19.926], [8.137, 5.349, 23.07], [6.356, 6.557, 24.73], [2.855, 7.81, 26.311], [8.92, 7.854, 17.278], [2.855, 2.558, 26.307], [6.348, 6.897, 22.593], [9.856, 2.56, 26.308], [4.106, 7.425, 19.755], [4.557, 4.248, 21.277], [1.101, 8.958, 26.734], [1.105, 5.145, 25.214], [8.081, 9.452, 21.015], [4.564, 5.358, 23.098], [2.858, 1.311, 24.719], [6.262, 5.442, 21.235], [3.018, 1.211, 22.583], [4.601, 3.705, 26.735], [4.719, 9.138, 20.889], [6.975, 7.407, 16.825], [9.858, 4.03, 24.921], [8.098, 1.268, 26.677], [7.96, 2.651, 22.399], [1.112, 6.517, 26.683], [1.104, 10.397, 25.206], [8.119, 0.114, 22.975], [2.86, 6.56, 24.727], [2.854, 9.285, 24.925], [9.855, 6.556, 24.73], [8.107, 6.516, 26.685], [1.008, 5.537, 23.129], [2.728, 6.518, 22.565], [6.354, 1.307, 24.721], [4.607, 8.954, 26.733], [6.356, 7.808, 26.312], [7.323, 8.366, 14.772], [10.47, 2.828, 21.399], [9.856, 7.813, 26.309], [2.52, 9.808, 21.532], [6.461, 8.173, 20.951], [6.353, 2.559, 26.305], [8.107, 5.146, 25.212], [4.606, 6.514, 26.689], [1.273, 8.358, 23.282], [9.297, 5.638, 20.824], [5.278, 3.848, 16.17], [7.505, 6.364, 18.588], [6.749, 4.208, 15.954], [7.009, 5.693, 15.639], [5.108, 6.923, 17.47], [2.407, 0.27, 18.955], [1.336, 7.607, 21.076], [6.278, 10.227, 18.241], [4.585, 0.062, 23.046], [4.174, 6.455, 18.586], [6.359, 9.341, 16.988], [7.438, 0.727, 14.793], [0.556, 2.269, 19.003], [6.08, 3.161, 20.192], [2.704, 2.188, 11.879], [9.849, 1.93, 14.695], [0.61, 8.522, 14.668], [9.089, 6.972, 18.72], [4.774, 8.799, 13.962], [7.372, 3.774, 17.288], [2.277, 9.167, 14.614], [9.912, 2.339, 20.017], [10.404, 9.703, 21.674], [2.38, 1.83, 19.14], [0.617, 3.291, 13.041], [6.185, 1.211, 17.842], [10.233, 9.56, 15.435], [8.174, 1.913, 14.097], [0.77, 2.045, 14.06], [6.416, 8.568, 13.443], [4.599, 5.024, 19.023], [1.879, 2.117, 14.99], [2.752, 6.428, 17.928], [4.994, 9.861, 19.004], [1.372, 4.56, 16.478], [2.957, 7.658, 12.512], [7.534, 9.945, 19.056], [3.112, 10.175, 12.282], [10.491, 5.944, 18.246], [5.97, 2.139, 12.136], [1.23, 8.936, 21.857], [1.245, 6.01, 17.046]]}, "structure_after_r2SCAN": {"cell_angstrom": [10.5, 10.5, 32.0], "elements": "O Si O Si O O O O O O Si O Si O O O O Si O Si O O O Si O O Si O O O O Si Si Si O O Si O Si O O O O O O O Si Si Si O Si O Si Si O Si O O O O Si O Si Si O O O O O O Si O O Hf O O O O O O O Hf O O Hf O O Hf Hf Hf Hf O O O O O Hf O O O O O Hf O Hf Hf Hf O Hf O Hf Hf O O O Hf O Hf Hf O O O O Hf O O O O O O Hf O O Hf O O Hf O O Hf Hf O O O O O P O O O O P O P O O O O O O V V O O O P O V O O O V P V O O O O O O O O O O P V", "tags": "100011000101101101011011100110011111000111001110001001111000010000000100112112122211122211122211212112212121122112112112212212222112221121122211111111111111111111111111111111111111111111", "positions_angstrom": [[0.911, 3.194, 10.337], [8.499, 0.38, 6.484], [6.005, 5.307, 8.076], [9.253, 5.872, 7.018], [8.302, 1.545, 12.265], [6.784, 3.619, 10.097], [2.183, 1.842, 8.264], [8.112, 10.235, 7.927], [0.698, 2.908, 6.344], [6.634, 10.005, 12.238], [9.8, 2.844, 7.191], [7.526, 6.4, 10.265], [0.983, 1.865, 9.382], [5.594, 0.103, 7.457], [2.494, 4.733, 11.73], [7.419, 3.509, 14.624], [1.512, 9.627, 7.933], [3.264, 8.962, 13.354], [10.091, 1.973, 8.528], [8.114, 7.68, 9.424], [4.247, 4.015, 9.634], [7.318, 10.379, 5.472], [6.667, 0.785, 9.978], [3.867, 4.934, 10.907], [6.593, 7.138, 12.479], [7.854, 5.862, 6.186], [1.434, 7.113, 6.169], [0.07, 8.648, 12.811], [2.737, 8.616, 9.892], [1.994, 0.681, 5.904], [9.397, 4.352, 7.557], [10.142, 7.68, 11.593], [1.983, 0.726, 11.86], [1.652, 3.392, 11.765], [6.012, 0.33, 20.671], [0.579, 7.069, 15.365], [5.011, 2.874, 6.269], [5.503, 6.865, 5.968], [4.252, 7.87, 5.976], [6.846, 8.717, 9.154], [0.967, 7.027, 10.915], [1.221, 0.612, 10.417], [9.069, 6.907, 8.282], [4.816, 9.271, 5.26], [9.21, 8.385, 10.445], [3.65, 6.405, 10.327], [6.334, 3.731, 11.672], [2.5, 8.381, 8.325], [2.096, 2.129, 6.66], [8.59, 2.023, 6.461], [2.542, 7.404, 10.95], [5.71, 4.23, 5.688], [5.738, 3.947, 8.952], [7.74, 6.134, 11.847], [7.56, 4.588, 12.278], [6.916, 0.963, 11.594], [9.236, 6.52, 12.281], [1.685, 7.072, 7.789], [0.053, 6.23, 6.051], [9.991, 10.393, 6.178], [1.025, 9.971, 6.403], [5.076, 4.703, 11.942], [6.66, 10.376, 8.639], [6.28, 5.552, 6.475], [3.852, 8.416, 7.443], [5.303, 1.534, 5.387], [3.381, 3.003, 6.234], [5.571, 2.79, 7.813], [1.128, 8.597, 5.574], [0.824, 0.832, 13.025], [5.718, 0.02, 5.834], [2.946, 6.941, 5.484], [2.604, 5.273, 20.721], [6.068, 1.666, 22.09], [6.095, 9.488, 24.436], [2.523, 2.085, 20.233], [3.371, 2.62, 17.744], [6.093, 4.242, 24.438], [8.014, 8.113, 22.124], [7.846, 3.916, 26.248], [7.845, 9.167, 26.249], [4.343, 5.356, 24.731], [0.882, 0.957, 22.687], [4.326, 2.787, 22.079], [7.684, 4.434, 20.679], [9.594, 9.49, 24.433], [0.852, 1.473, 26.196], [7.844, 10.604, 24.723], [9.564, 6.777, 22.064], [9.538, 1.412, 22.109], [5.309, 3.143, 17.845], [9.597, 1.515, 24.242], [4.346, 1.473, 26.195], [2.592, 4.243, 24.438], [8.602, 3.432, 19.114], [8.916, 1.116, 19.993], [4.346, 10.603, 24.724], [4.204, 7.982, 22.035], [0.842, 3.913, 26.256], [9.036, 8.279, 19.568], [7.92, 5.549, 22.58], [6.094, 6.766, 24.246], [2.594, 8.019, 25.828], [8.784, 7.818, 16.989], [2.594, 2.766, 25.823], [6.12, 7.069, 22.137], [9.595, 2.769, 25.824], [3.857, 7.496, 19.408], [4.334, 4.443, 20.845], [0.84, 9.166, 26.25], [0.844, 5.354, 24.73], [7.826, 9.635, 20.57], [4.329, 5.548, 22.616], [2.597, 1.52, 24.236], [6.049, 5.604, 20.783], [2.739, 1.351, 22.092], [4.34, 3.914, 26.252], [4.479, 9.329, 20.504], [6.826, 7.509, 16.596], [9.598, 4.238, 24.437], [7.837, 1.476, 26.193], [7.733, 2.843, 21.955], [0.85, 6.726, 26.2], [0.843, 10.606, 24.723], [7.84, 0.308, 22.495], [2.599, 6.769, 24.244], [2.593, 9.494, 24.441], [9.594, 6.765, 24.246], [7.846, 6.725, 26.201], [0.752, 5.726, 22.645], [2.484, 6.68, 22.079], [6.093, 1.516, 24.237], [4.346, 9.163, 26.249], [6.095, 8.017, 25.828], [7.41, 8.465, 14.567], [10.282, 2.876, 20.884], [9.595, 8.022, 25.825], [2.265, 9.917, 21.06], [6.208, 8.356, 20.534], [6.092, 2.768, 25.821], [7.846, 5.355, 24.728], [4.345, 6.723, 26.205], [0.961, 8.491, 22.79], [9.081, 5.834, 20.342], [5.144, 3.908, 15.759], [7.278, 6.494, 18.355], [6.601, 4.342, 15.712], [6.85, 5.82, 15.364], [4.93, 7.008, 17.149], [2.117, 0.281, 18.276], [1.05, 7.753, 20.583], [6.002, 10.287, 17.798], [4.338, 0.232, 22.52], [3.961, 6.544, 18.232], [6.062, 9.415, 16.53], [7.405, 0.841, 14.712], [0.23, 2.245, 18.474], [5.836, 3.234, 19.828], [2.721, 2.168, 11.862], [9.849, 1.956, 14.675], [0.553, 8.613, 14.568], [8.912, 6.993, 18.502], [4.781, 8.813, 13.919], [7.118, 3.971, 17.097], [2.252, 9.159, 14.576], [9.641, 2.421, 19.531], [10.163, 9.891, 21.179], [2.074, 1.828, 18.562], [0.69, 3.302, 13.081], [5.967, 1.288, 17.453], [10.208, 9.65, 15.378], [8.19, 2.005, 14.039], [0.786, 2.035, 14.076], [6.402, 8.633, 13.324], [4.374, 5.1, 18.656], [1.874, 2.028, 15.034], [2.568, 6.482, 17.527], [4.721, 9.946, 18.572], [1.146, 4.525, 16.172], [2.963, 7.638, 12.484], [7.268, 9.914, 18.572], [3.099, 10.152, 12.257], [10.317, 5.947, 17.95], [5.961, 2.208, 12.104], [0.963, 9.08, 21.37], [1.039, 5.98, 16.749]]}, "run_times": ["melt and quench of 2 cells with the learned potential PET-MAD, 64 runs (186 atoms): 2,482 to 6,458 s each on 4 vCPUs (AMD EPYC, Intel Xeon).", "r²SCAN relaxation, 127 runs (186 atoms): 178 to 1,046 s each on 16 vCPUs (AMD EPYC, Intel Xeon).", "HSE06 single point, 4 runs (186 atoms): 775 to 1,343 s each on 16 vCPUs (AMD EPYC, Intel Xeon)."]}